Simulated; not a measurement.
{"formula": "Tb2Ru3Si5", "space_group": "Ibam", "property": "relaxed structure and formation energy", "method": {"name": "r²SCAN", "program": "our DFT code", "known_error": "On compounds of trivalent lanthanides with 4f in the core in our tests, it missed measured volumes by 1.5% and five formation enthalpies by 0.1 eV per atom on average. Its competing phases and elements may have used one too. Put on one zero, their energies agreed within 0.13 meV per atom in nine of ten, but about one magnetic run in fifty ended in another state."}, "notes": ["A learned potential took the relaxation's first steps, and DFT finished it. No distortion of lower symmetry was looked for, except any that an order of spins or orbitals brings, so the crystal may be unstable against one.", "The hull is built from a list of measured and predicted phases of these elements, in the same method. Most of those were relaxed by a learned potential and then loosely by DFT, which in a few left the potential's cell as it was.", "The states at the Fermi level are averaged over about 0.1 eV.", "A label such as Ru1 counts that element's sites, in the structure's order.", "The formation energy is relative to hcp Tb (taken without spin, though weak 5d moments would lower it by about 20 meV per atom), hcp Ru and diamond Si.", "A real form can lie above another if it is made at high pressure or temperature. DFT can also misrank two forms, as r²SCAN puts rutile above anatase, and hcp Co above bcc.", "Tb is calculated as trivalent, with its 4f electrons held in the core, so their moment and levels are left out. Its PAW file is pslibrary's, regenerated with an added f projector that was set by agreement with VASP.", "Holding 4f in the core leaves false steps in formation energy from one lanthanide to the next. The energy above the hull mostly cancels these steps. A frozen 4f shell overstates the lanthanides' contraction. In our r²SCAN tests against measured cells, insulators' volumes were typically 2% too large with Pr or Nd and 1 to 2% too small with Dy to Tm, against 0.5% too large with Y, La or Lu."], "structure": {"cell": {"a": 9.604, "b": 12.097, "c": 5.591}, "sites": [["Tb", "8j", 0.2321, 0.3651, 0], ["Ru", "4a", 0, 0, 0.25], ["Ru", "8j", 0.0933, 0.6456, 0], ["Si", "4b", 0.5, 0, 0.25], ["Si", "8g", 0, 0.2086, 0.25], ["Si", "8j", 0.1674, 0.0964, 0]], "relaxed_in": "r²SCAN", "before_relaxation": {"source": "a calculated one from the Materials Project", "space_group": "Ibam", "cell": {"a": 9.609, "b": 12.103, "c": 5.596}, "sites": [["Tb", "8j", 0.2321, 0.3649, 0], ["Ru", "4a", 0, 0, 0.25], ["Ru", "8j", 0.0935, 0.6458, 0], ["Si", "4b", 0.5, 0, 0.25], ["Si", "8g", 0, 0.2084, 0.25], ["Si", "8j", 0.1674, 0.0965, 0]]}}, "values": {"formation_energy_eV_per_atom": -0.898, "energy_above_hull_meV_per_atom": 10, "band_gap_eV": 0.0, "states_at_fermi_level_per_eV_per_atom": 0.16, "unenhanced_sommerfeld_coefficient_mJ_per_K2_per_mol_of_atoms": 0.37, "density_g_per_cm3": 7.79, "volume_Å3_per_atom": 16.24, "magnetic_order_without_4f_moments": "none", "dimensions_of_bonding": 3, "is_polar": false, "nearest_neighbours_Å": {"Ru–Si": 2.37, "Tb–Si": 2.96}, "neighbours": {"Tb": "10 Si at 2.96 to 3.31 Å and 6 Ru at 3.10 to 3.35 Å", "Ru1": "6 Si (4 at 2.43 and 2 at 2.52 Å), 2 Ru at 2.80 Å and 4 Tb at 3.35 Å", "Ru2": "5 Si (1 at 2.37 and 4 at 2.42 Å) and 4 Tb (2 at 3.10, 1 at 3.13 and 1 at 3.14 Å)", "Si1": "4 Ru at 2.42 Å, 2 Si at 2.80 Å and 4 Tb at 3.10 Å", "Si2": "3 Ru (2 at 2.42 and 1 at 2.52 Å), 4 Si (2 at 2.53 and 2 at 2.80 Å) and 4 Tb (2 at 3.06 and 2 at 3.24 Å)", "Si3": "3 Ru (1 at 2.37 and 2 at 2.43 Å), 2 Si at 2.53 Å and 4 Tb (1 at 2.96, 2 at 2.99 and 1 at 3.31 Å)"}, "shortest_distances_of_other_pairs_Å": {"Tb–Tb": 3.96}, "lowest_mixture_of_other_formulas": [{"formula": "TbRuSi2", "space_group": "P2_1/m", "share_of_atoms": 0.6, "formation_energy_eV_per_atom": -0.913, "structure_is_by_analogy": true}, {"formula": "TbRu2Si2", "space_group": "I4/mmm", "share_of_atoms": 0.25, "formation_energy_eV_per_atom": -0.98, "structure_is_from": "the Materials Project"}, {"formula": "RuSi2", "space_group": "Cmce", "share_of_atoms": 0.15, "formation_energy_eV_per_atom": -0.566, "structure_is_from": "the Materials Project"}], "energy_above_that_mixture_meV_per_atom": -21}, "notes_on_the_results": {"notes": ["The crystal lies 10 meV per atom above another structure of this formula, one built by analogy with a form of Sm₂Ru₃Si₅, in space group P4/mnc. That structure has a formation energy of −0.908 eV per atom and 16.1 Å³ per atom, and is listed with 40 atoms in its primitive cell. On its own mesh of k-points, that structure's gap is zero in r²SCAN.", "The relaxed crystal is itself among the listed phases, one from the Materials Project, and the Materials Project or the COD lists a sample in its space group.", "No lower state came from starting with parallel spins.", "It has no gap, as the valence and conduction bands overlap, by at least 0.54 eV."]}, "run_times": {"relaxation_and_ground_state": ["The learned potential PET-OMat, first guess at the structure, which DFT may not use (20 atoms): 8 s on 4 vCPUs (AMD EPYC).", "Our DFT code, r²SCAN single point, 2 runs (20 atoms): 16 s (135 k-points, light settings) and 19 s (32 k-points, spin-polarised) on 4 vCPUs (AMD EPYC).", "Our DFT code, r²SCAN single point, 3 runs (20 atoms): from 14 s (135 k-points, spin-polarised, light settings) to 19 s (288 k-points) on 16 vCPUs (AMD EPYC), summing to 47 s.", "Our DFT code, r²SCAN relaxation (20 atoms, 135 k-points, 5 steps): 21 s on 16 vCPUs (AMD EPYC).", "Our DFT code, r²SCAN single point with band energies, 3 runs (20 atoms, 144 k-points): from 12 s (bands at 19 k-points) to 42 s (bands at 400 k-points) on 16 vCPUs (AMD EPYC), summing to 76 s.", "Together these used 41 vCPU-minutes."]}}